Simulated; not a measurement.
{"formula": "La2NiSb", "space_group": "Pnma", "property": "a calculation that gave no result", "of": {"calculation": "magnetocrystalline anisotropy", "settings": {"functional": "r2SCAN", "self-consistent": false}}, "method": {"name": "magnetocrystalline anisotropy, for the crystal as relaxed in r²SCAN+rVV10", "program": "dft"}, "caution": "The crystal's structure or ground state is in some doubt; see the notes after the results.", "structure": {"cell": {"a": 8.237, "b": 4.566, "c": 11.732}, "sites": [["La", "4c", 0.0377, 0.25, 0.1996], ["La", "4c", 0.2813, 0.25, 0.9504], ["Ni", "4c", 0.4366, 0.25, 0.5197], ["Sb", "4c", 0.1719, 0.25, 0.6572]], "relaxed_in": "r²SCAN+rVV10", "starting_structure": "a calculated one from the Open Quantum Materials Database"}, "ground_state": {"method": "r²SCAN+rVV10", "program": "dft", "energy_above_hull_meV_per_atom": 0, "magnetic_order": "antiferromagnetic"}, "notes_on_the_results": {"notes": ["The anisotropy is not settled, since the spins' response to spin–orbit coupling could not be solved.", "The remaining notes are on the crystal's structure and ground state.", "Only some starts reach its moments, and DFT often gives such a metal moments that the real one lacks, so this one's may not be real."]}, "run_times": {"this_calculation": ["r²SCAN single point with force-theorem magnetic anisotropy, stopped by an error (16 atoms, 108 k-points, spin-polarised): 3.5 min on 16 vCPUs (AMD EPYC)."]}}